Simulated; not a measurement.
{"title": "A matched pair for the selective deposition of HfO₂: HfCpCl₃, with aniline as the inhibitor, on Cu(111) and on HfO₂", "precursor": "HfCpCl₃ [trichloro(cyclopentadienyl)hafnium]", "inhibitor": "aniline", "co-reactant": "H₂O [water]", "series": ["Selective deposition: each precursor, after aniline, on two surfaces. The first is bare Cu(111), and the second is amorphous HfO₂ with 6.7 OH per nm²", "Selective deposition: HfCpCl₃ [trichloro(cyclopentadienyl)hafnium], after each inhibitor, on two surfaces. The first is bare Cu(111), and the second is amorphous HfO₂ with 6.7 OH per nm²"], "method": "Plane-wave PAW DFT, on periodic slabs. Learned potentials quenched any glass and proposed the poses and paths, and r²SCAN+rVV10 refined the lowest, so it gives the structures, bond lengths and charges. The other functionals' energies are single points on those structures, with hybrids only where the slab has a gap. A lower pose or path may exist, and only a few sorts of first reaction were searched. On a layer those were up to three sorts at what is left of the surface, and one attack on the inhibitor.", "known_errors": "Such calculations failed our test of whether they predict a measured selectivity. A kinetic rule, which we fixed beforehand, turned their energies into a call of growth on one surface, on the other, or with no selectivity. It was right for 22 of 50 published cases (44%), where always saying “no selectivity” is right for 25. Of the 25 selective cases it got 6 and had 3 backwards, and it called 9 of the other 25 selective. Where all the functionals agreed it was right for 19 of 38. On 24 further cases it got 11, as does that same guess. This tests the slabs, the energies and that rule together, and says nothing of any one energy's accuracy. The simpler comparisons of rates that are given here weren't tested themselves, and neither they nor the methods' agreement should be read as a forecast of whether or where a film grows. Each surface is one small, ideal patch, which is taken to stay as it is. A rate is that of the most reactive site that was found, however scarce, so a face with few such sites can seem as reactive as one with many. Steps, grain boundaries, dirt, later reactions, the precursor's decomposition in the gas and the growth of nuclei are left out, so a ratio of first steps' rates isn't a film's selectivity. This method's transition states missed our check against measurements: r²SCAN+rVV10 put 18 of 19, mostly of small molecules on silicon and metals, lower against the gas than experiments do, and was off by 0.38 eV on average (76% of their mean size, or 3.7 decades in a rate at 250 °C), and rev-vdW-DF2 by 0.30 eV (59%). A second check judged r²SCAN+rVV10's mean errors by pass marks that we fixed beforehand. Its measurements are mostly of small molecules, and its desorptions mostly of weakly bound ones, near 200 K. The 55 free-energy barriers to desorption from metals were 22% off, mostly too high, which passes, but is no better than guessing one value for all (rev-vdW-DF2 was 30% off, mostly too low, and misses). Without Au and Ag r²SCAN+rVV10's error is 32%, which would miss. The 31 on bare oxides and graphite were 18% off, which passes (rev-vdW-DF2 was 29% off, and misses). The 20 prefactors of desorption were 1.5 decades off, mostly too high, which only just passes, but is no better than guessing one value for all. The 16 free-energy barriers to a first reaction on metals were 26% off, mostly too low, which misses (rev-vdW-DF2 was 26% off, mostly too low, and misses). The 14 free-energy barriers to a layer's decomposition on metals were 51% off, mostly too high, which misses, and is no better than guessing one value for all (rev-vdW-DF2 was 50% off, and misses). The worst was four times too high, in a perfect layer that left its fragments no free site, and 3 more layers gave no value. The 10 chances that a precursor reacts at a collision were 4.2 decades off, too high in 8, which misses, and is no better than guessing one value for all (rev-vdW-DF2 was 4.0 decades off, too high in 8, and misses). About half of those references are our estimates from the dose that saturates a face, whereas the calculation is for its best site. The 12 chances that H₂ or CH₄ reacts at a collision with a metal were 1.6 decades off, too high in 12, which passes (rev-vdW-DF2 was 1.0 decades off, too high in 10, and passes). The 43 full layers' densities were 27% off, which misses. On metals the outcome was right for 42 of 43 molecules that react on heating, and 18 of 27 that leave whole, which misses. Another 5 of its slowest cases hadn't ended. No rate was checked for a precursor of Mo, Ru or Hf, on a native oxide, or for any precursor on a layer.", "definitions": "Energies are electronic ones, in eV, with no zero-point term. A binding energy, a top and a reaction energy count from the surface and the molecule apart, and are negative where they lie lower. A reaction's top is its highest saddle, or what stands in for one, and its products may lie higher still. Its barrier is that top above the whole molecule's bound state, as it's given. No barrier was searched between that state and the gas or a path's start, so the desorption barrier is taken as the binding's size. A reaction's values are those of the site where its path was followed, and its product may lie lower at another. A table of the fastest reaction's rates takes each method's own fastest at each temperature. But on a layer each reaction's way in from the gas was followed too, and gives the top where it's the harder step. A layer's loss counts from the intact layer, with any co-reactant apart. It's that of one of the better-held molecules, so a weaker one may go sooner, and the last ones later. A method that has no value for it is given r²SCAN+rVV10's in the fates. Those and the uptakes are a freshly dosed layer's, before any co-reactant. A star marks what is bound to the surface, and ·H a molecule or ligand that has taken up a hydrogen.", "rates": {"about": "Rates are by transition-state theory, from each named method's energies on r²SCAN+rVV10's structures, with a value for each temperature. The spread is the range of the methods' logarithms. rev-vdW-DF2 and optB88-vdW are close kin, so their agreement shows little. Gases are ideal, with their translation, rigid rotation, symmetry number and spin. Calculated vibrations are r²SCAN+rVV10's harmonic ones, of the whole molecule and of the surface's light atoms that it engages. A small imaginary one counts as real, and any under 50 cm⁻¹ is raised to that. Estimated vibrations come from a rule of ours, which turns a gas's rigid motions into soft vibrations and is fitted to calculated ones, so their prefactors are only typical ones. On 919 calculated states, most of them outside that fit, it misses the free energy's thermal part by 12% on average (about 13-fold in a rate at 280 °C), and by far more with bulky ligands, so it's shifted to match a like calculated state where there is one. For a bulky precursor that is bonded or reacting on an insulator's layer, that shift instead comes from fits of ours to how tightly its structure is held, made on about 4,000 calculated states. With each face left out in turn, they miss those states' thermal part by 5% on average (about threefold in a rate at 250 °C). They're less sure in the most crowded states, and at a top that is no saddle. On a conductor's layer the same fits are used, and are less sure, since they were made on insulators. They're corrected there by half of their mean miss on the clean face, for that precursor or else for others. Every site is taken to cover 0.2 nm², to match the calculated one, to ignore its neighbours and to trap each molecule that strikes it while it's empty. Desorption follows from that by detailed balance. “At once” marks a constant over kT/h, about 10¹³ s⁻¹, where this theory fails and no spread is given. A reaction's rate is how fast an unreacted site is converted for good, if that were its only reaction. A product can fall back until its by-product leaves, or until a further step uses it up, which is assumed to take a second. Only the time that a site spends unreacted is counted, so a rate can exceed that step's. A layer's group that leaves as a molecule counts as lost only once it's in the gas. An H atom that splits off an arriving molecule on a metal is assumed not to return. The rate includes the wait for a molecule, so it can't exceed the collisions, and methods that all reach that limit may still differ on the barrier. Tunnelling, other conformers and a weakly bound molecule's free gliding are left out, so the spread isn't the whole error. These are single steps on an ideal face, and not rates of growth.", "celsius": [150, 250, 350], "pressures_Pa": {"precursor": 10, "inhibitor": 100, "co-reactant": 100}}, "surfaces": {"Cu(111)": {"is": "bare Cu(111)", "work_function_eV": {"r²SCAN+rVV10": 4.93}}, "HfO₂": {"is": "amorphous HfO₂ with 6.7 OH per nm²", "note": "This is one patch of 1.2 nm² of one glass, whose sites differ from each other and from other patches'.", "slab's_band_edges_from_the_vacuum_eV": {"r²SCAN+rVV10": {"highest_filled": -5.69, "lowest_empty": -1.4}, "HSE06-D3(BJ)": {"highest_filled": -6.39, "lowest_empty": -1.07}}}}, "precursor_on_the_clean_surfaces": {"Cu(111)": {"cell": "0.88 nm², 64 atoms before the gas, 4×4 k-points and 510 eV", "whole_molecule": {"held_by": "2 bonds between its Hf and the face's Cu and 4 bonds between its Cl and the face's Cu", "shortest_distances_Å": {"its Hf to the face's Cu": 2.65, "its Cl to the face's Cu": 2.46}, "its_most_stretched_bond": "Hf–Cl, by 10%", "bader_charge_of_the_bound_molecule_e": -0.16, "binding_energy_eV": {"r²SCAN+rVV10": -1.17, "rev-vdW-DF2": -0.66, "optB88-vdW": -0.73, "spread": "0.51 eV (44%)"}, "vibrations": "calculated", "desorption": {"log10_prefactor_per_second_at_250_C": 17.7, "log10_rate_constant_per_second": {"r²SCAN+rVV10": [5.0, 7.5, 9.1], "rev-vdW-DF2": [11.0, 12.3, "at once"], "optB88-vdW": [10.2, 11.7, 12.6], "spread": [6.0, 4.8, null]}}}, "fastest_reaction_by_r²SCAN+rVV10_at_250_C": {"equation": "HfCpCl₃ → Hf(C₅H₅)Cl₂* + Cl*", "doubts": ["Some of these results are doubtful; see the notes after them."], "sort": "scission of its Hf–Cl bond", "lengths_at_its_top_Å": {"Hf–Cl, parting": 2.96}, "bader_charge_of_the_gas's_atoms_at_its_end_e": -0.2, "reaction_energy_eV": {"r²SCAN+rVV10": -1.33, "rev-vdW-DF2": -0.76, "optB88-vdW": -0.83, "spread": "0.57 eV (43%)"}, "vibrations": "calculated", "log10_prefactor_per_second_at_250_C": 12.6, "notes_on_the_results": {"doubts": ["By r²SCAN+rVV10 at 250 °C its product mostly falls back, so its rate rests on the assumed further step, and would be higher if that is quicker, as when its parts move apart on the metal or one of them desorbs."]}}, "other_reactions": [{"equation": "HfCpCl₃ → HfCl₃* + C₅H₅*", "r²SCAN+rVV10": {"reaction_energy_eV": -1.06}, "notes_on_the_results": {"doubts": ["At 250 °C its product mostly falls back."]}}]}, "HfO₂": {"cell": "1.19 nm², 105 atoms before the gas, 1×1 k-points and 540 eV", "whole_molecule": {"held_by": "2 bonds between its Hf and the face's O, 1 bond between its Cl and the face's Hf and 2 hydrogen bonds between its Cl and the face's H", "shortest_distances_Å": {"its Hf to the face's O": 2.17, "its Cl to the face's Hf": 2.77, "its Cl to the face's H": 2.26}, "its_most_stretched_bond": "Hf–Cl, by 9%", "bader_charge_of_the_bound_molecule_e": -0.1, "binding_energy_eV": {"r²SCAN+rVV10": -2.4, "rev-vdW-DF2": -1.95, "optB88-vdW": -2.2, "HSE06-D3(BJ)": -2.55, "ωB97M-V": -2.57, "spread": "0.62 eV (26%)"}, "vibrations": "calculated", "desorption": {"log10_prefactor_per_second_at_250_C": 19.2, "log10_rate_constant_per_second": {"r²SCAN+rVV10": [-7.9, -2.7, 0.8], "rev-vdW-DF2": [-2.5, 4.5], "optB88-vdW": [-5.5, -0.7, 2.4], "HSE06-D3(BJ)": [-9.7, -4.1, -0.4], "ωB97M-V": [-9.8, -4.3, -0.5]}}}, "fastest_reaction_by_r²SCAN+rVV10_at_250_C": {"equation": "O–H* + HfCpCl₃ → O–HfCl₃* + CpH", "sort": "exchange of its C₅H₅ with the face's O–H", "lengths_at_its_top_Å": {"O–H, parting": 1.35, "H–C, forming": 1.31, "Hf–O, forming": 1.98}, "reaction_energy_with_the_by_product_in_the_gas_eV": {"r²SCAN+rVV10": -1.42, "rev-vdW-DF2": -1.22, "optB88-vdW": -1.41, "HSE06-D3(BJ)": -1.55, "ωB97M-V": -1.45, "spread": "0.33 eV (23%)"}, "desorption_barrier_of_the_by_product_eV": {"r²SCAN+rVV10": 0.31, "rev-vdW-DF2": 0.17, "optB88-vdW": 0.3, "HSE06-D3(BJ)": 0.27, "ωB97M-V": 0.35, "spread": "0.18 eV (58%)"}, "vibrations": "calculated", "log10_prefactor_per_second_at_250_C": 13.4}, "other_reactions": [{"equation": "HfCpCl₃ → Hf(C₅H₅)Cl₂* + Cl*", "r²SCAN+rVV10": {"reaction_energy_eV": -2.12}, "notes_on_the_results": {"doubts": ["At 250 °C its product mostly falls back."]}}, {"equation": "O–H* + HfCpCl₃ → O–Hf(C₅H₅)Cl₂* + HCl", "doubts": ["Some of these results are doubtful; see the notes after them."], "r²SCAN+rVV10": {"reaction_energy_with_the_by_product_in_the_gas_eV": -1.07}, "notes_on_the_results": {"doubts": ["Its top is a constrained structure, and no saddle."]}}]}}, "inhibitor_on_the_clean_surfaces": {"Cu(111)": {"cell": "0.88 nm², 64 atoms before the gas, 4×4 k-points and 510 eV", "whole_molecule": {"held_by": "1 bond between its N and the face's Cu", "shortest_distances_Å": {"its N to the face's Cu": 2.21}, "bader_charge_of_the_bound_molecule_e": 0.06, "binding_energy_eV": {"r²SCAN+rVV10": -1.18, "rev-vdW-DF2": -0.86, "optB88-vdW": -0.96, "spread": "0.32 eV (27%)"}, "vibrations": "calculated", "desorption": {"log10_prefactor_per_second_at_250_C": 17.2, "log10_rate_constant_per_second": {"r²SCAN+rVV10": [4.3, 6.8, 8.4], "rev-vdW-DF2": [8.1, 9.8, 11.0], "optB88-vdW": [6.9, 8.9, 10.2], "spread": [3.8, 3.0, 2.6]}}}, "fastest_reaction_by_r²SCAN+rVV10_at_250_C": {"equation": "aniline → NHPh* + H*, by N–H scission", "doubts": ["Some of these results are doubtful; see the notes after them."], "sort": "scission of its N–H bond", "lengths_at_its_top_Å": {"N–H, parting": 1.62}, "bader_charge_of_the_gas's_atoms_at_its_end_e": -0.78, "reaction_energy_eV": {"r²SCAN+rVV10": -0.78, "rev-vdW-DF2": -0.26, "optB88-vdW": -0.29, "spread": "0.52 eV (67%)"}, "vibrations": "calculated", "log10_prefactor_per_second_at_250_C": 12.5, "notes_on_the_results": {"doubts": ["By r²SCAN+rVV10 at 250 °C its H could return within a second, so its rate holds only if that H is carried off.", "Its reaction energy is that of a lower form of the product, to which no way was calculated."]}}, "other_reactions": [{"equation": "aniline → C₆H₆N* + H*, by C–H scission", "r²SCAN+rVV10": {"reaction_energy_eV": -0.48}}]}, "HfO₂": {"cell": "1.19 nm², 105 atoms before the gas, 1×1 k-points and 540 eV", "whole_molecule": {"held_by": "1 bond between its N and the face's Hf and 1 hydrogen bond between its H and the face's O", "shortest_distances_Å": {"its N to the face's Hf": 2.45, "its H to the face's O": 1.93}, "bader_charge_of_the_bound_molecule_e": 0.05, "binding_energy_eV": {"r²SCAN+rVV10": -1.4, "rev-vdW-DF2": -1.18, "optB88-vdW": -1.42, "HSE06-D3(BJ)": -1.54}, "vibrations": "calculated", "desorption": {"log10_prefactor_per_second_at_250_C": 18.3, "log10_rate_constant_per_second": {"r²SCAN+rVV10": [3.1, 6.0, 8.0], "rev-vdW-DF2": [5.7, 8.1, 9.7], "optB88-vdW": [2.8, 5.8, 7.8], "HSE06-D3(BJ)": [1.4, 4.7, 6.9], "ωB97M-V": [1.9, 5.1, 7.2], "spread": [4.3, 3.4, 2.8]}}}, "fastest_reaction_by_r²SCAN+rVV10_at_250_C": {"equation": "OH* + aniline → NHPh* + H₂O", "sort": "condensation of its N–H with the face's O–H group", "lengths_at_its_top_Å": {"N–H, parting": 1.44, "H–O, forming": 1.11, "Hf–N, forming": 2.28}, "reaction_energy_with_the_by_product_in_the_gas_eV": {"r²SCAN+rVV10": 0.28, "rev-vdW-DF2": 0.39, "optB88-vdW": 0.29, "HSE06-D3(BJ)": 0.1, "ωB97M-V": 0.25, "spread": "0.29 eV (104%)"}, "desorption_barrier_of_the_by_product_eV": {"r²SCAN+rVV10": 0.63, "rev-vdW-DF2": 0.58, "optB88-vdW": 0.65, "HSE06-D3(BJ)": 0.58, "ωB97M-V": 0.6, "spread": "0.07 eV (11%)"}, "vibrations": "calculated", "log10_prefactor_per_second_at_250_C": 13.2}, "other_reactions": [{"equation": "aniline → aniline*, which only swaps a proton with the face", "doubts": ["Some of these results are doubtful; see the notes after them."], "r²SCAN+rVV10": {"reaction_energy_eV": -1.37}, "notes_on_the_results": {"doubts": ["At 250 °C its product mostly falls back.", "Its saddle is very loose, or another motion's.", "Bonds other than its own changed too, and the energies include that.", "Its product is the whole molecule again, so its energy is no scission's, and its rate is only that of the swap."]}}]}}, "inhibitor_layers": {"Cu(111)": {"form": "a layer of C₆H₆N from aniline, held by N–Cu bonds (aniline → C₆H₆N* + ½ H₂)", "height_Å": 6.4, "bonds_to_the_face": {"N–Cu": {"for_each_molecule": 2.0, "mean_Å": 2.04}}, "share_of_the_face_hidden_from_above": 1.0, "widest_opening_from_above_Å": 0.1, "widest_opening_with_one_missing_Å": 1.8, "energy_of_adding_the_first_eV": {"r²SCAN+rVV10": -0.46, "rev-vdW-DF2": -0.1, "optB88-vdW": -0.18, "spread": "0.36 eV (78%)"}, "loss_by_H₂O": {"equation": "C₆H₆N* + H₂O → aniline + OH*", "doubts": ["Some of these results are doubtful; see the notes after them."], "reaction_energy_with_the_by_product_in_the_gas_eV": {"r²SCAN+rVV10": 0.24, "rev-vdW-DF2": 0.18, "optB88-vdW": 0.34, "spread": "0.16 eV (67%)"}, "the_same_with_the_product_settled_to_a_lower_form_which_the_rates_do_not_use_eV": {"r²SCAN+rVV10": 0.1, "rev-vdW-DF2": 0.03, "optB88-vdW": 0.17, "spread": "0.14 eV (140%)"}, "vibrations": "calculated", "log10_rate_per_molecule_per_second": {"r²SCAN+rVV10": [0.7, 0.9, 1.0], "rev-vdW-DF2": [-0.9, -0.4, 0.0], "optB88-vdW": [-0.5, 0.0, 0.3], "spread": [1.6, 1.0]}, "notes_on_the_results": {"doubts": ["The layer is crowded, in that its weakest molecule gains 0.6 eV less than a lone one in r²SCAN+rVV10. Any one molecule's loss can relieve that, so a fast loss may only thin the layer."]}}, "notes_on_the_results": {"doubts": ["At 200 °C, with the inhibitor at 100 Pa and what it gives off at 0.1 Pa, this layer's free energy is about 1.2 eV a cell above that of the clean face, by r²SCAN+rVV10 and a lone molecule's thermal terms. So it would fill only with more of the inhibitor, or less of that gas."]}}, "HfO₂": {"form": "a layer of C₆H₆N from aniline, held by N–Hf bonds, in place of some of the face's OH (aniline + OH* → C₆H₆N* + H₂O)", "molecules_in_the_cell": 5, "molecules_per_nm2": 4.2, "height_Å": 4.2, "bonds_to_the_face": {"N–Hf": {"for_each_molecule": 1.6, "mean_Å": 2.26}}, "share_of_the_face_hidden_from_above": 0.95, "widest_opening_from_above_Å": 1.2, "widest_opening_with_one_missing_Å": 2.3, "face's_protons_left_in_the_cell": {"O–H": 3}, "energy_of_adding_the_first_eV": {"r²SCAN+rVV10": 0.23, "rev-vdW-DF2": 0.34, "optB88-vdW": 0.24, "HSE06-D3(BJ)": 0.04, "ωB97M-V": 0.19, "spread": "0.30 eV (130%)"}, "loss_by_heat": {"equation": "C₆H₆N* + H* → aniline", "doubts": ["Some of these results are doubtful; see the notes after them."], "reaction_energy_with_the_by_product_in_the_gas_eV": {"r²SCAN+rVV10": 1.11, "rev-vdW-DF2": 0.84, "optB88-vdW": 1.06, "HSE06-D3(BJ)": 1.26, "ωB97M-V": 1.13, "spread": "0.42 eV (38%)"}, "vibrations": "calculated and estimated", "log10_rate_per_molecule_per_second": {"r²SCAN+rVV10": [4.8, 6.9], "rev-vdW-DF2": [4.3, 6.7, 8.0], "optB88-vdW": [0.9, 4.2, 6.4], "HSE06-D3(BJ)": [0.2, 3.6, 5.9], "ωB97M-V": [0.3, 3.7, 6.0]}, "notes_on_the_results": {"doubts": ["A stretch of its way has no located saddle, and a higher one may lie there.", "Its top has no imaginary vibration among the atoms that were moved, so it's very flat, or needs more of the face to move.", "The layer is crowded, in that its weakest molecule gains 0.5 eV less than a lone one in r²SCAN+rVV10. Any one molecule's loss can relieve that, so a fast loss may only thin the layer."]}}, "loss_by_H₂O": {"equation": "C₆H₆N* + H₂O → aniline + OH*", "doubts": ["Some of these results are doubtful; see the notes after them."], "reaction_energy_with_the_by_product_in_the_gas_eV": {"r²SCAN+rVV10": -0.2, "rev-vdW-DF2": -0.23, "optB88-vdW": -0.03, "HSE06-D3(BJ)": 0.04, "ωB97M-V": -0.04, "spread": "0.27 eV (135%)"}, "vibrations": "calculated", "log10_rate_per_molecule_per_second": {"r²SCAN+rVV10": [4.2, 4.4, 4.0], "rev-vdW-DF2": [3.8, 3.4, 3.1], "optB88-vdW": [4.4, 4.0, 3.7], "HSE06-D3(BJ)": [3.1, 2.9, 2.7], "ωB97M-V": [3.3, 3.4, 3.1]}, "notes_on_the_results": {"doubts": ["A stretch of its way has no located saddle, and a higher one may lie there.", "One of its bonds parts where no saddle was located, so its saddle is that of another stage.", "The layer is crowded, in that its weakest molecule gains 0.5 eV less than a lone one in r²SCAN+rVV10. Any one molecule's loss can relieve that, so a fast loss may only thin the layer."]}}, "notes_on_the_results": {"doubts": ["At 200 °C, with the inhibitor at 100 Pa and what it gives off at 0.1 Pa, this layer's free energy is about 1.2 eV a cell above that of the clean face, by r²SCAN+rVV10 and a lone molecule's thermal terms. So it would fill only with more of the inhibitor, or less of that gas."]}}}, "precursor_on_a_full_layer": {"Cu(111)": {"note": "These take the layer as given, though r²SCAN+rVV10 doesn't show it to stay at 350 °C.", "cell": "1.48 nm², with 212 atoms in the slab and its layer, 2×2 k-points and a cutoff of 510 eV", "not_searched": ["The products of scission of its Hf–Cl bond didn't keep their bonds as DFT relaxed them."], "whole_molecule": {"held_by": "no bond or hydrogen bond, going by distances", "shortest_distances_Å": {"its Cl to an inhibitor's H": 2.85}, "height_of_its_Hf_above_the_undisturbed_layer's_highest_heavy_atom_Å": 4.0, "bader_charge_of_the_bound_molecule_e": 0.0, "binding_energy_eV": {"r²SCAN+rVV10": -0.47, "rev-vdW-DF2": -0.42, "optB88-vdW": -0.6, "spread": "0.18 eV (38%)"}, "vibrations": "estimated", "desorption": {"log10_rate_constant_per_second": {"r²SCAN+rVV10": ["at once", "at once", "at once"], "rev-vdW-DF2": ["at once", "at once", "at once"], "optB88-vdW": [11.9, "at once", "at once"]}}}}, "HfO₂": {"note": "These take the layer as given, though r²SCAN+rVV10 doesn't show it to stay at 150 or 250 or 350 °C.", "cell": "1.19 nm², with 160 atoms in the slab and its layer, 1×1 k-points and a cutoff of 540 eV", "not_searched": ["The clean face's reaction HfCpCl₃ → Hf(C₅H₅)Cl₂* + Cl* wasn't searched here."], "whole_molecule": {"held_by": "no bond or hydrogen bond, going by distances", "shortest_distances_Å": {"its Cl to an inhibitor's H": 2.86}, "bader_charge_of_the_bound_molecule_e": 0.0, "binding_energy_eV": {"r²SCAN+rVV10": -0.59, "rev-vdW-DF2": -0.54, "optB88-vdW": -0.75, "HSE06-D3(BJ)": -0.71, "ωB97M-V": -0.69, "spread": "0.21 eV (36%)"}, "vibrations": "estimated", "desorption": {"log10_rate_constant_per_second": {"r²SCAN+rVV10": [12.0, "at once", "at once"], "rev-vdW-DF2": [12.7, "at once", "at once"], "optB88-vdW": [10.1, 11.6, 12.6], "HSE06-D3(BJ)": [10.6, 12.0, 12.9], "ωB97M-V": [10.9, 12.2, 13.1], "spread": [2.6, null, null]}}}, "fastest_reaction_by_r²SCAN+rVV10_at_250_C": {"equation": "[C₆H₆N]* + HfCpCl₃ → Cl* + [C₆H₆N]Hf(C₅H₅)Cl₂, where the inhibitor's group is in square brackets", "doubts": ["Some of these results are doubtful; see the notes after them."], "sort": "an attack at the N that anchors the inhibitor, with a ligand going to the face's Hf", "lengths_at_its_top_Å": {"Hf–Cl, parting": 2.76, "Hf–N, forming": 2.26, "Cl–Hf, forming": 2.62}, "reaction_energy_with_the_by_product_in_the_gas_eV": {"r²SCAN+rVV10": 0.08, "rev-vdW-DF2": 0.08, "optB88-vdW": 0.18, "HSE06-D3(BJ)": 0.09, "ωB97M-V": 0.11, "spread": "0.10 eV"}, "desorption_barrier_of_the_by_product_eV": {"r²SCAN+rVV10": 0.85, "rev-vdW-DF2": 0.73, "optB88-vdW": 1.06, "HSE06-D3(BJ)": 0.98, "ωB97M-V": 0.99, "spread": "0.33 eV (39%)"}, "vibrations": "calculated and estimated", "log10_prefactor_per_second_at_250_C": 11.1, "notes_on_the_results": {"doubts": ["Other bonds changed too, or an inhibitor was pushed up, and the energies include that."]}}}}, "precursor_on_a_layer_with_one_molecule_missing": {"Cu(111)": {"note": "These take the layer as given, though r²SCAN+rVV10 doesn't show it to stay at 350 °C.", "cell": "1.48 nm², with 199 atoms in the slab and its layer, 2×2 k-points and a cutoff of 510 eV", "whole_molecule": {"held_by": "no bond or hydrogen bond, going by distances", "shortest_distances_Å": {"its Hf to an inhibitor's H": 3.13}, "height_of_its_Hf_above_the_undisturbed_layer's_highest_heavy_atom_Å": 3.8, "bader_charge_of_the_bound_molecule_e": 0.0, "binding_energy_eV": {"r²SCAN+rVV10": -0.55, "rev-vdW-DF2": -0.52, "optB88-vdW": -0.73, "spread": "0.21 eV (38%)"}, "vibrations": "estimated", "desorption": {"log10_rate_constant_per_second": {"r²SCAN+rVV10": [12.5, "at once", "at once"], "rev-vdW-DF2": [12.9, "at once", "at once"], "optB88-vdW": [10.4, 11.9, 12.8], "spread": [2.5, null, null]}}}, "fastest_reaction_by_r²SCAN+rVV10_at_250_C": {"equation": "HfCpCl₃ → Hf(C₅H₅)Cl₂* + Cl*", "sort": "scission of its Hf–Cl bond", "lengths_at_its_top_Å": {"Hf–Cl, parting": 3.54}, "reaction_energy_eV": {"r²SCAN+rVV10": 0.08, "rev-vdW-DF2": 0.28, "optB88-vdW": 0.03, "spread": "0.25 eV"}, "vibrations": "estimated", "log10_prefactor_per_second_at_250_C": 12.1}, "other_reactions": [{"equation": "HfCpCl₃ → HfCl₃* + C₅H₅*", "r²SCAN+rVV10": {"reaction_energy_eV": 1.47}, "notes_on_the_results": {"doubts": ["At 250 °C its product mostly falls back."]}}, {"equation": "[C₆H₆N]* + HfCpCl₃ → Cl* + [C₆H₆N]Hf(C₅H₅)Cl₂, where the inhibitor's group is in square brackets", "doubts": ["Some of these results are doubtful; see the notes after them."], "notes_on_the_results": {"doubts": ["The surface without what leaves was built afresh from the undisturbed layer, which gave a lower form than the search's own. No path to that form was searched.", "In the learned potential its products didn't keep the equation's bonds while they lay together on the surface, so only their energy apart is given."]}}]}, "HfO₂": {"note": "These take the layer as given, though r²SCAN+rVV10 doesn't show it to stay at 150 or 250 or 350 °C.", "cell": "1.19 nm², with 149 atoms in the slab and its layer, 1×1 k-points and a cutoff of 540 eV", "not_searched": ["The clean face's reaction HfCpCl₃ → Hf(C₅H₅)Cl₂* + Cl* wasn't searched here."], "whole_molecule": {"held_by": "hydrogen bonding of its Cl to the face's H", "shortest_distances_Å": {"its Cl to the face's H": 2.5}, "height_of_its_Hf_above_the_undisturbed_layer's_highest_heavy_atom_Å": 0.1, "bader_charge_of_the_bound_molecule_e": 0.01, "binding_energy_eV": {"r²SCAN+rVV10": -0.79, "rev-vdW-DF2": -0.64, "optB88-vdW": -0.95, "HSE06-D3(BJ)": -0.93, "ωB97M-V": -0.95, "spread": "0.31 eV (39%)"}, "vibrations": "estimated", "desorption": {"log10_prefactor_per_second_at_250_C": 17.8, "log10_rate_constant_per_second": {"r²SCAN+rVV10": [9.7, 11.3, 12.3], "rev-vdW-DF2": [11.5, 12.7, "at once"], "optB88-vdW": [7.7, 9.7, 10.9], "HSE06-D3(BJ)": [8.0, 9.9, 11.2], "ωB97M-V": [7.8, 9.7, 11.0], "spread": [3.8, 3.0, null]}}}, "other_reactions": [{"equation": "O–H* + HfCpCl₃ → O–HfCl₃* + CpH", "doubts": ["Some of these results are doubtful; see the notes after them."], "r²SCAN+rVV10": {"reaction_energy_with_the_by_product_in_the_gas_eV": -0.61}, "notes_on_the_results": {"doubts": ["Its product is a lower form that another search met, perhaps at another place, and no path to that form was searched.", "Other bonds changed too, or an inhibitor was pushed up, and the energies include that."]}}]}}, "comparison": {"about": "These are calculated steps on ideal slabs, and no forecast of whether or where a film grows, even where the methods agree. A rule that we built on such steps called 22 of 50 published cases of selective deposition rightly (44%), where always saying “no selectivity” gets 25. What follows comes from the same states as the rates above. The precursor's uptake is how often an empty site gains it for at least a second. Where the bound molecule stays that long, every collision is assumed to count, less any that a calculated saddle before that state turns back. Otherwise it's the collisions times the chance of its likeliest reaction that leaves its central atom there. It has a range where a product can fall back or carry that atom off, or where the whole molecule, if it ignored its neighbours, would fill most sites but leaves within a second, as the further step that uses that state up takes a second or no time. Where r²SCAN+rVV10 has a by-product leave within that second, its calculated exit is the further step, and gives no range. By our own criterion the inhibitor stays where a lone molecule takes the layer's form within 100 s at 100 Pa, and then can't return to the gas within a second. A form that loses an H to a metal, or an acidic one to a bare metallic nitride's N or a metal's adsorbed O (whose hop to the metal is assumed), stays instead unless it's over 0.2 eV uphill in free energy, with that H adsorbed or gone as H₂ at 0.1 Pa, and always where we lack the H's energy. The layer is then taken to be complete, unless heat removes one of its molecules, or takes one over the top of a scission on a metal (other than a β hydrogen's), within a second, which may only thin it, and the precursor then has no rate. Nor has it where a form that wouldn't last crosses such a top, or loses one of two fragments other than H, sooner than it returns to the gas. Otherwise, where no form stays the surface is taken to be clean, though a few molecules may still break there, and where only another form does, whose layer wasn't calculated, the precursor has no rate. A layer is full by our own cut-off on what a further molecule gains, and a missing molecule's site is as it was before the inhibitor came. Further bonds, cross-links and reactions of a molecule's leftover ligands are left out, and only a few sorts of loss were searched. A form that has given off a by-product is assumed not to return, though on a hydroxylated oxide it might, by taking a neighbouring OH's proton.", "the_inhibitor's_fate": {"Cu(111)": {"note": "These leave out its decomposition, which has no calculated rate.", "r²SCAN+rVV10": ["stays but may not fill its layer", "stays only if its by-product can't return", "doesn't stay"], "rev-vdW-DF2": ["doesn't stay", "doesn't stay", "doesn't stay"], "optB88-vdW": ["doesn't stay", "doesn't stay", "doesn't stay"]}, "HfO₂": {"r²SCAN+rVV10": ["thins or decomposes", "thins or decomposes", "thins or decomposes"], "rev-vdW-DF2": ["thins or decomposes", "thins or decomposes", "thins or decomposes"], "optB88-vdW": ["thins or decomposes", "thins or decomposes", "thins or decomposes"], "HSE06-D3(BJ)": ["thins or decomposes", "thins or decomposes", "thins or decomposes"], "ωB97M-V": ["reacts too slowly to stay", "thins or decomposes", "thins or decomposes"]}}, "log10_of_the_precursor's_uptake_on_Cu(111)_over_that_on_HfO₂": {"without the inhibitor": {"r²SCAN+rVV10": ["-2.9 to 0.0", "-5.7 to 0.0", "-7.6 to 0.0"], "rev-vdW-DF2": ["-9.6 to -0.1", "-11.2 to -0.6", "-12.2 to -1.3"], "optB88-vdW": ["-8.9 to 0.0", "-10.6 to -0.3", "-11.7 to -0.8"], "spread": [6.7, 5.5, 4.6]}}, "at_250_C": {"the inhibitor": "By r²SCAN+rVV10, on Cu(111) the inhibitor stays only if its by-product can't return, and on HfO₂ it thins or decomposes. On Cu(111) the layer's form lasts only if the H that it loses is carried off. On Cu(111) H₂O removes a better-held molecule of the layer in about 10^-1 s (C₆H₆N* + H₂O → aniline + OH*, +0.2 eV), which may only thin it, as it's crowded. What that leaves can differ from the calculated gap. On Cu(111) the full layer's free energy is about 1.7 eV a cell above that of the clean face, with its by-product at 0.1 Pa, so it may not fill. On Cu(111) no rate is given for the layer's loss by heat. On HfO₂ heat removes a better-held molecule of the layer in very roughly 10^-5 s (C₆H₆N* + H* → aniline, +1.1 eV). What that leaves can differ from the calculated gap. On HfO₂ H₂O removes a better-held molecule of the layer in very roughly 10^-4 s (C₆H₆N* + H₂O → aniline + OH*, -0.2 eV). What that leaves can differ from the calculated gap. By rev-vdW-DF2 and optB88-vdW, on Cu(111) it doesn't stay.", "without the inhibitor": "By r²SCAN+rVV10, on Cu(111) the precursor is taken up by reacting (HfCpCl₃ → Hf(C₅H₅)Cl₂* + Cl*), at about 10^-2 s⁻¹, or at about 10^4 s⁻¹ if that product, which can fall back, is used up at once. On HfO₂ the precursor binds by 2.4 eV and stays, and is assumed to be taken up at every collision, which is an upper limit, as any barrier on its way in is left out. Its calculated uptake is left undecided between the two by all 3 methods."}}, "run_times": {"about": "Measured hours of all the calculations that this pair draws on, most of which other records share. A card is a GPU.", "programs": ["dft", "dft", "PET-MAD-S 1.6.0", "dft-python", "simple-dftd3 1.7"], "r²SCAN+rVV10": {"core_hours": 1577.33}, "rev-vdW-DF2": {"core_hours": 258.31}, "optB88-vdW": {"core_hours": 272.0}, "HSE06-D3(BJ)": {"core_hours": 191.24, "card_hours": 0.19}, "ωB97M-V": {"core_hours": 458.5, "card_hours": 0.4}, "searches, and other runs": {"core_hours": 1068.21, "card_hours": 0.38}}}